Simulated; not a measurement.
{"material": "Pm-3n V₃Si(100) on I4/mcm CuAl₂(101)", "family": "joints between two conductors", "design": {"substrate": "CuAl2", "film": "V3Si", "fit": 1}, "method": "One abrupt interface between two stoichiometric slabs in vacuum, at 0 K, with the film strained to the substrate. Indices are on the axes of each space group's standard setting. Each crystal was relaxed beforehand in r²SCAN+rVV10 in VASP. The learned potential PET-MAD ranked its faces and endings, and with D3 chose the arrangement, and but for magnetic metals and some other magnets set the film's thinning and inner displacements and each slab's far face, which DFT holds as they are. r²SCAN+rVV10 in our DFT code (PAW, 480 eV, dipole correction) relaxed up to 6 Å on each side of the interface, and the same atoms of each slab alone, for up to three pairs of endings. The values are those of the pair with the highest work of separation less the cost of its two cuts, which is the potential's less what the bare slabs gain in DFT.", "check_against_measurements": {"summary": "The works were compared with published values for 30 pairs. The 6 pairs of solid elements, whose values rest on estimated surface energies, were 0.27 J/m² off (root mean square), but the 24 of a metal on a carbide, nitride or boride, mostly measured as liquid drops and then raised by 28% (the median by which the solid metals' calculated surface energies exceed their liquids' measured surface tensions), were 1.3 J/m² too high on average, and their differences hardly beat predicting none (1.15 against 1.26 J/m²). The work functions of 41 faces, nearly all of elements, were 0.31 eV off, and 0.11 eV too low on average. Works between other compounds, and the distance, are unchecked. About a fifth of the library was added after this comparison: most of its magnets, ordered alloys and semimetals, every crystal of over 24 atoms, and those with Pr, Nd or a noble gas.", "properties": {"work of separation": {"bar": "missed, with an error in a change of 1.18 J/m², against a bar of 0.45 and 1.44 for predicting no change", "least_change_taken_as_resolved": "1.45 J/m²"}, "contact potential": {"bar": "missed, with an error in a change of 0.41 eV, against a bar of 0.30 and 0.82 for predicting no change", "least_change_taken_as_resolved": "0.45 eV"}}}, "warnings": ["V₃Si is taken to have no magnetic order, and so has no spin here, whether or not r²SCAN would give it a moment.", "Nothing tests how far the two crystals would react in time, or whether this interface could be grown. Other faces, endings or oxygen contents can give very different values."], "caution": "Some of these results are doubtful; see the notes after them.", "substrate": {"formula": "CuAl2", "space_group": "I4/mcm", "lattice_lengths_A": [5.99, 5.99, 4.791], "face": "(101)", "cells_in_the_ending": 1, "outer_planes_before_relaxing": "Al, Cu at 0.3 Å, Al at 0.7 Å, Al at 1.9 Å", "on_the_relaxed_bare_face": "each element's outermost atom lies at a depth of 0.0 Å for Al and 0.3 Å for Cu", "bare_work_function_eV": 4.69}, "film": {"formula": "V3Si", "space_group": "Pm-3n", "lattice_lengths_A": [4.673, 4.673, 4.673], "face": "(100)", "cells_in_the_ending": 1, "outer_planes_before_relaxing": "V, V₂Si at 1.2 Å, V at 2.3 Å", "on_the_relaxed_bare_face": "each element's outermost atom lies at a depth of 0.0 Å for V and 1.0 Å for Si", "note": "The lattice lengths are the unstrained crystal's, and the bare levels the strained film's.", "bare_work_function_eV": 3.82}, "fit": "4 cells of V₃Si(100) on 4 of CuAl₂(101), with [010] along [1-1-1], in 91.9 Å² and 164 atoms; the film is strained by +4.2% and +1.0% in the plane and −1.9% along its normal", "values": {"work_of_separation_J_per_m2": 3.85, "shortest_distance_across_A": 2.46, "contact_potential_eV": -0.87}, "standard_errors": {}, "definitions": {"work_of_separation_J_per_m2": "The energy to part the interface into two relaxed slabs, with the film still strained.", "shortest_distance_across_A": "The shortest distance between an atom of the substrate and one of the film.", "contact_potential_eV": "The film's work function less the substrate's, on the bare faces that join."}, "search": ["the learned potential PET-MAD, with D3's dispersion, relaxed 32 placings of 2 pairs of endings, and has a work of separation of 4.25 J/m² for this one", "CuAl₂ ends, before relaxing and in one cell of its face, in Al, Cu at 0.3 Å, Al at 0.7 Å, Al at 1.9 Å", "V₃Si ends, before relaxing and in one cell of its face, in V, V₂Si at 1.2 Å, V at 2.3 Å"], "other_endings": ["in the same DFT with V₃Si ending in V₂Si, V at 1.2 Å, V₂Si at 2.3 Å, which ranks 0.60 J/m² behind: contact potential −0.25 eV and work of separation 3.14 J/m², with a bare work function of 4.43 eV for V₃Si and V–Cu nearest across (its joined cell's furthest atom, of Al, moved 0.57 Å)"], "bonding": "shortest distance across 2.46 Å (Si–Cu, the film's atom first); contacts within 1.17 times their covalent radii and 0.7 Å of both atoms' shortest: Si–Cu 3.3 per nm² at 2.46–2.50 Å, Si–Al 4.4 per nm² at 2.52–2.71 Å, V–Al 38.1 per nm² at 2.56–3.19 Å, V–Cu 14.1 per nm² at 2.67–3.08 Å", "structure": {"cell_A": [[4.866, 0.0, 0.0], [-0.149, 18.884, 0.0], [0.0, 0.0, 36.0]], "symbols": "Al Cu Al Al Cu Al Al Cu Al Al Cu Al Al Cu Al Al Cu Al Al Cu Al Al Cu Al Al Cu Al Al Cu Al Al Cu Al Al Cu Al Al Cu Al Al Cu Al Al Cu Al Al Cu Al Al Cu Al Al Cu Al Al Cu Al Al Cu Al Al Cu Al Al Cu Al Al Cu Al Al Cu Al Al Cu Al Al Cu Al Al Cu Al Al Cu Al V V Si V V V Si V V V Si V V V Si V V V Si V V V Si V V V Si V V V Si V V V Si V V V Si V V V Si V V V Si V V V Si V V V Si V V V Si V V V Si V V V Si V V V Si V V V Si V V V Si V", "substrate_atoms": 84, "positions_from_the_learned_potential_A": [[2.14, 3.75, 6.53], [1.77, 1.37, 6.73], [4.23, 1.98, 7.11], [4.15, 4.46, 8.3], [0.52, 0.36, 8.65], [1.7, 2.56, 9.01], [4.08, 1.95, 10.16], [0.47, 4.16, 10.52], [1.73, 0.11, 10.85], [1.69, 2.53, 12.03], [4.13, 3.22, 12.37], [4.21, 0.7, 12.71], [1.7, 0.08, 13.87], [2.98, 2.28, 14.3], [0.56, 2.95, 14.62], [4.36, 0.59, 15.65], [1.86, 1.1, 16.12], [2.83, 3.44, 16.55], [0.85, 2.07, 18.18], [0.81, 18.51, 18.24], [3.32, 0.79, 18.09], [3.32, 8.47, 6.53], [2.95, 6.09, 6.73], [0.54, 6.7, 7.11], [0.47, 9.18, 8.3], [1.69, 5.09, 8.65], [2.88, 7.28, 9.01], [0.39, 6.67, 10.16], [1.65, 8.88, 10.52], [2.9, 4.83, 10.85], [2.87, 7.25, 12.03], [0.44, 7.94, 12.37], [0.52, 5.42, 12.71], [2.86, 4.78, 13.92], [4.05, 7.0, 14.28], [1.6, 7.67, 14.57], [0.29, 5.32, 15.82], [2.65, 6.06, 16.09], [4.04, 8.19, 16.52], [1.15, 6.82, 18.15], [1.07, 4.43, 18.29], [3.61, 5.49, 18.16], [4.5, 13.19, 6.53], [4.13, 10.81, 6.73], [1.72, 11.42, 7.11], [1.65, 13.9, 8.3], [2.87, 9.81, 8.65], [4.06, 12.0, 9.01], [1.57, 11.39, 10.16], [2.83, 13.6, 10.52], [4.08, 9.55, 10.85], [4.05, 11.97, 12.03], [1.62, 12.67, 12.37], [1.7, 10.14, 12.71], [4.07, 9.52, 13.9], [0.5, 11.76, 14.29], [2.94, 12.24, 14.39], [1.7, 10.04, 15.82], [4.16, 10.73, 16.08], [4.69, 13.15, 16.34], [0.83, 11.54, 18.33], [0.86, 9.17, 18.24], [3.21, 10.27, 18.17], [0.81, 17.91, 6.53], [0.45, 15.53, 6.73], [2.9, 16.14, 7.11], [2.82, 18.62, 8.3], [4.05, 14.53, 8.65], [0.37, 16.72, 9.01], [2.75, 16.12, 10.16], [4.01, 18.32, 10.52], [0.4, 14.28, 10.85], [0.37, 16.7, 12.03], [2.8, 17.39, 12.37], [2.88, 14.86, 12.71], [0.34, 14.31, 13.86], [1.59, 16.47, 14.28], [4.08, 17.11, 14.46], [2.73, 14.79, 15.53], [0.32, 15.62, 16.21], [2.41, 17.4, 16.63], [3.55, 15.2, 18.06], [2.32, 12.56, 16.69], [1.1, 14.21, 18.32], [4.7, 0.91, 29.4], [2.23, 0.93, 29.4], [0.9, 17.44, 29.47], [3.33, 17.44, 28.51], [0.89, 18.65, 27.21], [0.91, 16.23, 27.21], [3.46, 0.92, 27.21], [3.33, 17.44, 26.09], [4.7, 0.91, 24.95], [2.23, 0.92, 24.95], [0.9, 17.44, 24.95], [3.33, 17.45, 23.82], [0.87, 18.65, 22.66], [0.92, 16.23, 22.69], [3.45, 0.92, 22.68], [3.32, 17.44, 21.45], [4.63, 0.89, 20.4], [2.19, 0.91, 20.45], [0.87, 17.42, 20.4], [3.26, 17.41, 19.31], [4.59, 15.07, 29.4], [2.12, 15.09, 29.4], [0.94, 12.72, 29.47], [3.37, 12.72, 28.51], [0.92, 13.93, 27.21], [0.95, 11.51, 27.21], [3.35, 15.08, 27.21], [3.37, 12.72, 26.09], [4.58, 15.08, 24.95], [2.12, 15.08, 24.95], [0.94, 12.72, 24.95], [3.37, 12.72, 23.85], [0.93, 13.94, 22.71], [0.94, 11.5, 22.7], [3.36, 15.07, 22.71], [3.38, 12.72, 21.45], [4.61, 15.07, 20.48], [2.2, 15.1, 20.46], [0.94, 12.75, 20.52], [3.39, 12.76, 19.13], [4.62, 10.35, 29.4], [2.15, 10.37, 29.4], [0.98, 8.0, 29.47], [3.41, 8.0, 28.51], [0.96, 9.21, 27.21], [0.98, 6.78, 27.21], [3.39, 10.36, 27.21], [3.41, 8.0, 26.09], [4.62, 10.35, 24.95], [2.16, 10.36, 24.95], [0.97, 8.0, 24.95], [3.41, 8.0, 23.83], [0.95, 9.21, 22.68], [1.0, 6.79, 22.67], [3.38, 10.36, 22.69], [3.41, 8.01, 21.43], [4.57, 10.37, 20.45], [2.12, 10.38, 20.47], [0.98, 8.02, 20.44], [3.45, 7.92, 19.17], [4.66, 5.63, 29.4], [2.19, 5.65, 29.4], [1.01, 3.28, 29.47], [3.45, 3.28, 28.51], [1.0, 4.49, 27.21], [1.02, 2.06, 27.21], [3.42, 5.64, 27.21], [3.44, 3.28, 26.09], [4.66, 5.63, 24.95], [2.19, 5.64, 24.95], [1.01, 3.28, 24.95], [3.44, 3.28, 23.82], [1.0, 4.49, 22.67], [1.01, 2.06, 22.68], [3.43, 5.64, 22.69], [3.45, 3.28, 21.44], [4.7, 5.65, 20.45], [2.24, 5.66, 20.43], [1.01, 3.28, 20.45], [3.39, 3.18, 19.21]], "relaxed_positions_A": [[2.14, 3.75, 6.53], [1.77, 1.37, 6.73], [4.23, 1.98, 7.11], [4.15, 4.46, 8.3], [0.52, 0.36, 8.65], [1.7, 2.56, 9.01], [4.08, 1.95, 10.16], [0.47, 4.16, 10.52], [1.73, 0.11, 10.85], [1.69, 2.53, 12.03], [4.13, 3.22, 12.37], [4.21, 0.7, 12.71], [1.71, 0.08, 13.87], [2.99, 2.28, 14.31], [0.57, 2.95, 14.62], [4.36, 0.58, 15.65], [1.86, 1.1, 16.13], [2.89, 3.44, 16.57], [0.87, 2.11, 18.19], [0.82, 18.57, 18.26], [3.36, 0.81, 18.11], [3.32, 8.47, 6.53], [2.95, 6.09, 6.73], [0.54, 6.7, 7.11], [0.47, 9.18, 8.3], [1.69, 5.09, 8.65], [2.88, 7.28, 9.01], [0.39, 6.67, 10.16], [1.65, 8.88, 10.52], [2.9, 4.83, 10.85], [2.87, 7.25, 12.03], [0.44, 7.94, 12.37], [0.52, 5.42, 12.71], [2.86, 4.79, 13.92], [4.06, 7.01, 14.27], [1.61, 7.7, 14.57], [0.33, 5.33, 15.81], [2.68, 6.08, 16.08], [4.11, 8.19, 16.52], [1.19, 6.86, 18.17], [1.12, 4.48, 18.29], [3.65, 5.51, 18.16], [4.5, 13.19, 6.53], [4.13, 10.81, 6.73], [1.72, 11.42, 7.11], [1.65, 13.9, 8.3], [2.87, 9.81, 8.65], [4.06, 12.0, 9.01], [1.57, 11.39, 10.16], [2.83, 13.6, 10.52], [4.08, 9.55, 10.85], [4.05, 11.97, 12.03], [1.62, 12.67, 12.37], [1.7, 10.14, 12.71], [4.06, 9.52, 13.9], [0.49, 11.75, 14.27], [2.92, 12.3, 14.4], [1.7, 10.05, 15.82], [4.16, 10.74, 16.08], [4.74, 13.16, 16.34], [0.81, 11.58, 18.34], [0.84, 9.21, 18.27], [3.19, 10.29, 18.17], [0.81, 17.91, 6.53], [0.45, 15.53, 6.73], [2.9, 16.14, 7.11], [2.82, 18.62, 8.3], [4.05, 14.53, 8.65], [0.37, 16.72, 9.01], [2.75, 16.12, 10.16], [4.01, 18.32, 10.52], [0.4, 14.28, 10.85], [0.37, 16.7, 12.03], [2.8, 17.39, 12.37], [2.88, 14.86, 12.71], [0.34, 14.3, 13.85], [1.6, 16.48, 14.28], [4.07, 17.11, 14.47], [2.72, 14.79, 15.58], [0.33, 15.59, 16.17], [2.43, 17.38, 16.67], [3.63, 15.26, 18.09], [2.38, 12.55, 16.75], [1.17, 14.28, 18.3], [4.71, 0.94, 29.47], [2.24, 0.96, 29.47], [0.92, 17.48, 29.54], [3.35, 17.48, 28.58], [0.9, 18.68, 27.28], [0.92, 16.26, 27.29], [3.48, 0.95, 27.29], [3.35, 17.47, 26.16], [4.71, 0.95, 25.03], [2.25, 0.95, 25.03], [0.92, 17.47, 25.03], [3.35, 17.48, 23.91], [0.89, 18.69, 22.73], [0.94, 16.26, 22.75], [3.47, 0.96, 22.75], [3.33, 17.48, 21.52], [4.64, 0.93, 20.43], [2.21, 0.96, 20.47], [0.88, 17.44, 20.45], [3.27, 17.44, 19.37], [4.6, 15.11, 29.47], [2.13, 15.12, 29.47], [0.95, 12.76, 29.54], [3.39, 12.75, 28.58], [0.94, 13.96, 27.28], [0.96, 11.54, 27.29], [3.36, 15.11, 27.29], [3.39, 12.75, 26.16], [4.6, 15.11, 25.03], [2.13, 15.12, 25.03], [0.95, 12.75, 25.03], [3.39, 12.75, 23.92], [0.95, 13.98, 22.76], [0.96, 11.52, 22.75], [3.38, 15.1, 22.77], [3.39, 12.75, 21.51], [4.64, 15.1, 20.52], [2.23, 15.13, 20.5], [0.96, 12.78, 20.55], [3.37, 12.78, 19.22], [4.64, 10.38, 29.47], [2.17, 10.4, 29.47], [0.99, 8.03, 29.54], [3.42, 8.03, 28.58], [0.98, 9.24, 27.28], [1.0, 6.82, 27.29], [3.4, 10.39, 27.29], [3.42, 8.03, 26.16], [4.64, 10.39, 25.03], [2.17, 10.4, 25.03], [0.99, 8.03, 25.03], [3.42, 8.03, 23.91], [0.97, 9.25, 22.73], [1.01, 6.81, 22.73], [3.4, 10.39, 22.76], [3.44, 8.04, 21.5], [4.57, 10.39, 20.47], [2.14, 10.42, 20.5], [1.01, 8.05, 20.48], [3.48, 7.93, 19.23], [4.67, 5.66, 29.47], [2.2, 5.68, 29.47], [1.03, 3.31, 29.54], [3.46, 3.31, 28.58], [1.01, 4.52, 27.28], [1.04, 2.1, 27.29], [3.44, 5.67, 27.29], [3.46, 3.31, 26.16], [4.67, 5.67, 25.03], [2.21, 5.68, 25.03], [1.03, 3.31, 25.03], [3.46, 3.31, 23.91], [1.02, 4.53, 22.73], [1.03, 2.09, 22.73], [3.44, 5.68, 22.75], [3.45, 3.32, 21.5], [4.71, 5.69, 20.49], [2.27, 5.69, 20.46], [1.0, 3.31, 20.49], [3.39, 3.19, 19.26]], "largest_force_eV_per_A": 0.033}, "notes_on_the_results": {"warnings": ["The joined cell has rearranged, moving an atom of Cu in CuAl₂ by 3.0 Å, and another search could end elsewhere."]}, "run_times": ["structure search with the learned potential PET-MAD and D3 (164 atoms): 437 s on 16 vCPUs (AMD EPYC).", "r²SCAN+rVV10 relaxation of a slab in our DFT code, 5 runs (80 to 164 atoms): 120 to 546 s each on 16 vCPUs (AMD EPYC).", "r²SCAN+rVV10 single point of a slab in our DFT code, 5 runs (80 to 164 atoms): 84 to 360 s each on 16 vCPUs (AMD EPYC)."]}